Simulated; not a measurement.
{"formula": "Mg3FeCl8", "space_group": "C2/m", "property": "magnetic ground state among collinear orders", "method": {"name": "r²SCAN+U+rVV10 (U = 2.5 eV on Fe)", "program": "dft", "known_error": "On oxides and halides with a U in our tests, it told rightly whether a magnet has a net moment or is an antiferromagnet in 158 of 184, missed measured ordered moments by 0.3 μB on average, and gave an order to 10 of 11 that really have none. Its competing phases and elements may have used any of our builds. Put on one zero, their energies agreed within 0.13 meV per atom in nine of ten, but about one magnetic run in fifty ended in another state."}, "notes": ["The moments are spins alone, and a site's is that within a sphere whose radius is about 0.4 of its atom's shortest bond.", "A label such as Cl3 counts that element's sites, in the structure's order.", "In our tests on five chlorides and bromides, the gap in r²SCAN with a U was up to 1.5 eV too narrow."], "caution": "Some of these results are doubtful; see the notes after them.", "structure": {"cell": {"a": 12.556, "b": 7.206, "c": 7.174, "beta": 125.55}, "sites": [["Mg", "2a", 0, 0, 0], ["Mg", "4e", 0.25, 0.25, 0], ["Fe", "2b", 0, 0.5, 0], ["Cl", "4i", 0.2437, 0, 0.2343], ["Cl", "4i", 0.2546, 0, 0.7656], ["Cl", "8j", 0.0049, 0.2519, 0.7645]], "relaxed_in": "r²SCAN+U+rVV10 (U = 2.5 eV on Fe)", "starting_structure": "a guess, made by putting other elements into another crystal's structure, and relaxing or resizing it with learned potentials"}, "values": {"magnetic_order": "antiferromagnetic", "kind_of_order_is_decided_in_this_method": true, "net_moment_μB_per_formula_unit": 0.0, "site_moments_μB": {"Fe": [3.62, -3.62], "Cl3": [0.03, -0.03]}, "list_of_orders": [{"order": "the ground state's order (spins opposed in 2/3 of the Fe–Fe pairs at 7.17 Å, all at 7.21 Å and half at 7.24 Å)", "energy_meV_per_magnetic_atom": -1.4}, {"order": "spins opposed in 2/3 of the Fe–Fe pairs at 7.17 Å, none at 7.21 Å and all at 7.24 Å", "energy_meV_per_magnetic_atom": -1.1}, {"order": "spins opposed in 1/3 of the Fe–Fe pairs at 7.17 Å, all at 7.21 Å and half at 7.24 Å", "energy_meV_per_magnetic_atom": -1.1}, {"order": "spins opposed in 1/3 of the Fe–Fe pairs at 7.17 Å, none at 7.21 Å and all at 7.24 Å", "energy_meV_per_magnetic_atom": -1.0}, {"order": "spins opposed in all of the Fe–Fe pairs at 7.17 Å, none at 7.21 Å and none at 7.24 Å", "energy_meV_per_magnetic_atom": -0.5}, {"order": "parallel spins", "energy_meV_per_magnetic_atom": 0}]}, "ground_state": {"method": "r²SCAN+U+rVV10", "program": "dft", "energy_above_hull_meV_per_atom": 1}, "notes_on_the_results": {"notes": ["By their coarse meshes of k-points, the list's energies can be several meV off.", "The crystal's structure is within 0.1 Å of space group R-3m.", "Spins are opposed in 2/3 of the Fe–Fe pairs at 7.17 Å and in all at 7.21 Å. The spins form alternating (1 1 −1) layers, 5.1 Å apart. With its spins parallel, the net moment is 4.00 μB per formula unit, which counts the spin outside the spheres too. The spins lie 7.2 Å or more apart and hardly couple, so they would be paramagnetic at all but the lowest temperatures.", "This is the lowest state found from 11 collinear starts. The list's distances and energies, per Fe, are from rougher runs with fewer k-points, on the structure relaxed from parallel spins. With the full k-points, and relaxed only where that promised a gain, this state lies 1.4 meV per Fe below parallel spins. Relaxing this order promised next to no gain, so its structure is the one to which the parallel start relaxed. The list leaves out the state without moments, which lies at +2035.", "The electrons with a U may settle in several states, and this is the lowest that a search found in this cell."]}}